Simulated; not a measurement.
{"formula": "C8H12N12", "space_group": "P2_1/c", "property": "electric field gradients and quadrupole couplings", "method": {"name": "r²SCAN+rVV10", "program": "dft", "known_error": "In our tests on 74 crystals, 83 quadrupole couplings of various elements lay typically 10% from the measured ones, and within 25% four times in five, though small ones can be far off."}, "notes": ["The gradients are for atoms at rest. Vzz is the tensor's principal value of largest size. A coupling is the size of eQVzz/h, for the isotope's tabulated quadrupole moment Q (Stone, IAEA, INDC(NDS)-0833, 2021). A site's number counts its element's sites in the structure's order.", "Our tests had no ²H, and no ¹⁴N in a molecule. Where water or a CH₃, NH₃ or NH₄ group turns, a measured coupling is an average, and can be far smaller.", "The remaining notes are on the crystal's structure and ground state.", "In a crystal of molecules, the gap in r²SCAN+rVV10 was typically 35 to 45% narrower than by G₀W₀ in our tests."], "caution": "Some of these results are doubtful; see the notes after them.", "values": {"sites": {"C1": {"Vzz_1e21_V_per_m2": 0.99, "asymmetry": 0.88}, "C2": {"Vzz_1e21_V_per_m2": 5.14, "asymmetry": 0.26}, "C3": {"Vzz_1e21_V_per_m2": 1.17, "asymmetry": 0.34}, "C4": {"Vzz_1e21_V_per_m2": 0.93, "asymmetry": 0.56}, "H1": {"Vzz_1e21_V_per_m2": 2.67, "asymmetry": 0.05, "isotope": "2H", "quadrupole_coupling_size_MHz": 0.184, "highest_NQR_line_MHz": 0.14}, "H2": {"Vzz_1e21_V_per_m2": 2.75, "asymmetry": 0.05, "isotope": "2H", "quadrupole_coupling_size_MHz": 0.19, "highest_NQR_line_MHz": 0.145}, "H3": {"Vzz_1e21_V_per_m2": 2.81, "asymmetry": 0.04, "isotope": "2H", "quadrupole_coupling_size_MHz": 0.195, "highest_NQR_line_MHz": 0.148}, "H4": {"Vzz_1e21_V_per_m2": 2.77, "asymmetry": 0.03, "isotope": "2H", "quadrupole_coupling_size_MHz": 0.192, "highest_NQR_line_MHz": 0.145}, "H5": {"Vzz_1e21_V_per_m2": 2.69, "asymmetry": 0.04, "isotope": "2H", "quadrupole_coupling_size_MHz": 0.186, "highest_NQR_line_MHz": 0.141}, "H6": {"Vzz_1e21_V_per_m2": 2.78, "asymmetry": 0.05, "isotope": "2H", "quadrupole_coupling_size_MHz": 0.192, "highest_NQR_line_MHz": 0.147}, "N1": {"Vzz_1e21_V_per_m2": -5.56, "asymmetry": 0.43, "Vzz_axis": "at 85° to its shortest bond (to N)", "isotope": "14N", "quadrupole_coupling_size_MHz": 2.75, "highest_NQR_line_MHz": 2.35}, "N2": {"Vzz_1e21_V_per_m2": -10.9, "asymmetry": 0.17, "Vzz_axis": "at 58° to its shortest bond (to N)", "isotope": "14N", "quadrupole_coupling_size_MHz": 5.37, "highest_NQR_line_MHz": 4.26}, "N3": {"Vzz_1e21_V_per_m2": -8.86, "asymmetry": 0.74, "Vzz_axis": "at 46° to its shortest bond (to N)", "isotope": "14N", "quadrupole_coupling_size_MHz": 4.38, "highest_NQR_line_MHz": 4.09}, "N4": {"Vzz_1e21_V_per_m2": 10.3, "asymmetry": 0.61, "Vzz_axis": "towards a neighbouring N", "isotope": "14N", "quadrupole_coupling_size_MHz": 5.1, "highest_NQR_line_MHz": 4.6}, "N5": {"Vzz_1e21_V_per_m2": -8.93, "asymmetry": 0.32, "Vzz_axis": "at 43° to its shortest bond (to C)", "isotope": "14N", "quadrupole_coupling_size_MHz": 4.42, "highest_NQR_line_MHz": 3.66}, "N6": {"Vzz_1e21_V_per_m2": -9.36, "asymmetry": 0.42, "Vzz_axis": "at 57° to its shortest bond (to N)", "isotope": "14N", "quadrupole_coupling_size_MHz": 4.62, "highest_NQR_line_MHz": 3.95}}}, "structure": {"cell": {"a": 8.57, "b": 7.904, "c": 9.912, "beta": 115.56}, "sites": [["C", "4e", 0.0546, 0.1762, 0.428], ["C", "4e", 0.3, 0.6172, 0.7449], ["C", "4e", 0.3235, 0.7312, 0.8718], ["C", "4e", 0.4514, 0.5282, 0.7438], ["H", "4e", 0.2402, 0.6903, 0.9237], ["H", "4e", 0.2849, 0.6396, 0.3322], ["H", "4e", 0.4127, 0.0544, 0.1468], ["H", "4e", 0.4576, 0.7316, 0.955], ["H", "4e", 0.4535, 0.1201, 0.7573], ["H", "4e", 0.5163, 0.0438, 0.3474], ["N", "4e", 0.0137, 0.6725, 0.6335], ["N", "4e", 0.0352, 0.5716, 0.0208], ["N", "4e", 0.0944, 0.0964, 0.8231], ["N", "4e", 0.1546, 0.5883, 0.6314], ["N", "4e", 0.2061, 0.1596, 0.4217], ["N", "4e", 0.226, 0.2001, 0.8568]], "relaxed_in": "r²SCAN+rVV10", "starting_structure": "a measured one from the Crystallography Open Database"}, "ground_state": {"method": "r²SCAN+rVV10", "program": "dft", "energy_above_hull_meV_per_atom": 395, "magnetic_order": "none"}, "notes_on_the_results": {"notes": ["By Löwdin's projections, N2's p orbital along the axis of Vzz holds 1.55 electrons, and the two across it 1.06 each on average; N4's p orbital along the axis of Vzz holds 0.94 electrons, and the two across it 1.41 each on average; N6's p orbital along the axis of Vzz holds 1.48 electrons, and the two across it 1.05 each on average. These counts move charge from anions to cations, so they compare only between sites with like neighbours, and to about 0.03 electron. In our tests such counts followed large changes of a gradient, but not always those of about 10%.", "Where the asymmetry is near 1, Vzz's sign and axis say little.", "The remaining notes are on the crystal's structure and ground state.", "Its volume ends 5% smaller than in the measured structure from which it began. The calculation leaves out thermal and zero-point expansion."]}, "run_times": {"this_property": ["r²SCAN+rVV10 single point with electric field gradients (64 atoms, 72 k-points): 22 s on 16 vCPUs (AMD EPYC).", "r²SCAN+rVV10 single point (64 atoms, 72 k-points): 59 s on 16 vCPUs (Intel Xeon).", "Together these used 22 vCPU-minutes."]}}